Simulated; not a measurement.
{"title": "The residual resistivity of WC (WC type) with Ta on sites of W, 11.8 for each 100 of all its sites, which is 24% of its W sites", "composition, at.%": {"W": 38.2, "C": 50.0, "Ta": 11.8}, "the perfect crystal": "WC (WC type), P-6m2 (187)", "series": ["The residual resistivity of WC (WC type) with Ta on sites of W", "The residual resistivity of WC (WC type) with defects, about 12 for each 100 of all the crystal's sites", "The residual resistivity of carbides with Ta on sites of the other element, about 12 for each 100 of all the crystal's sites"], "method": "The Kubo–Greenwood formula, summed by our own script on the levels and velocities of plane-wave PAW DFT in VASP 6.6.1, in r²SCAN, PBEsol and LDA, all on structures that PBEsol relaxed at 520 eV on 2×2×2 k-points. Each method has one self-consistent run on each cell, on 8 other inequivalent k-points, at 400 eV, with a Gaussian smearing of 0.1 eV and the PBE PAW datasets C, Ta and W. The runs have no spin, and no moments were tried. A periodic cell conducts perfectly by itself, so each one's conductivity, as a mean over directions, was summed with an added scattering rate η of 0.1 to 0.5 eV (a Lorentzian's half width), and fitted to 1/(ρ + aη) + cη. The result is the cells' mean ρ, and the extrapolation is our own. The atoms are at rest, so it leaves out phonons, as well as grain boundaries, surfaces, spin–orbit coupling and localisation beyond the cell.", "structures found by": "Three supercells of different shapes each had 102 W and 102 C sites. In each, 24 random W atoms were replaced by Ta. Each cell was shaken and relaxed on the learned potential PET-MAD, and PBEsol then relaxed its atoms and its cell. The disorder is frozen in, and wasn't annealed. We didn't calculate whether the crystal would hold so much, or would hold it in this form, so a real film may instead have other defects, clusters or a second phase.", "our tests": "We compared about 680 of our results with about 3 defects for each 100 sites, in PBEsol, with the dilute limit by another method and program, which they needn't match exactly. In hosts with ample carriers, about 530 defects with no spin gave a median of 0.99 times that limit, with four fifths between 0.78 and 1.22 times, and all between 0.3 and 2.5. Another 70 weak scatterers, whose limit is under 5 µΩ·cm, gave 0.8 to 2.3 times, and 34 that were run with spin 0.2 to 1.9. In semimetals and other hosts with few carriers, 46 gave 0.1 to 3.3 times. That leaves out the cases that we call unresolved and ten whose guests lay in another place, and no larger amount was compared. The functionals share these errors, so their spread is no bound on them.", "lab check": "This method narrowly passed its lab check on crystals. r²SCAN (or PBEsol, for three with moments) was off by a factor of 1.32 on average, where our limit for passing is 1.35, against the measured residual resistivities of 21 crystals with 2 to 26% of vacancies or solutes. It gave 0.6 to 1.3 times the measured value, but 3.5 times for one nitride whose perfect crystal is unstable. It put in the right order all ten pairs that differ only in amount, and whose measured values differ by over 20%. None had interstitials or exchanged atoms, and none was of NiAl, TiN, Ru, Mo, Rh or Ir.", "results": {"r²SCAN": {"the residual resistivity, in µΩ·cm": 27.9, "the same from each cell alone, µΩ·cm": [27.1, 24.2, 32.5], "the same from η of 0.2 to 0.6 eV, µΩ·cm": 31.9, "the same for the perfect crystal, which should give zero, µΩ·cm": 1.4, "states at the Fermi level, per eV and atom": 0.34, "the perfect crystal's states there": 0.12}, "PBEsol": {"the residual resistivity, in µΩ·cm": 26.9, "the same from each cell alone, µΩ·cm": [27.2, 23.0, 30.4], "the same from η of 0.2 to 0.6 eV, µΩ·cm": 30.9, "the same for the perfect crystal, which should give zero, µΩ·cm": 1.1, "states at the Fermi level, per eV and atom": 0.37, "the perfect crystal's states there": 0.15}, "LDA": {"the residual resistivity, in µΩ·cm": 26.5, "the same from each cell alone, µΩ·cm": [27.0, 22.3, 30.1], "the same from η of 0.2 to 0.6 eV, µΩ·cm": 30.4, "the same for the perfect crystal, which should give zero, µΩ·cm": 0.9, "states at the Fermi level, per eV and atom": 0.36, "the perfect crystal's states there": 0.16}}, "the methods' range, as % of their mean": 5, "the resistivity over the number of defects for each 100 of all the sites, µΩ·cm": {"r²SCAN": 2.4, "PBEsol": 2.3, "LDA": 2.3}, "each element's rough share of the states at the Fermi level within the atoms' spheres, in r²SCAN, %": {"W": 57, "C": 14, "Ta": 29}, "the relaxed cells, in PBEsol": {"density, g/cm³": 15.4, "the perfect crystal's density, g/cm³": 15.8, "swelling over the perfect crystal with as many sites, % by volume (unsure by 0.5 points or more)": 2.2, "the largest principal strain of any cell against the perfect crystal, at equal volumes, % (unsure by up to 2 points)": 0.3, "rms move of the atoms from their sites, Å": 0.03, "shortest and typical distance from an atom of the first element to the nearest of the second, Å": {"Ta–Ta": [2.84, 2.89], "Ta–W": [2.83, 2.84], "Ta–C": [2.18, 2.21], "W–W": [2.83, 2.84], "W–C": [2.15, 2.18], "C–C": [2.72, 2.81]}}, "the first cell": {"vectors, Å": [[8.773, 0.001, -8.515], [5.849, 10.134, 5.676], [7.31, -7.6, 8.515]], "atoms, Å": [["C", 16.08, -5.94, 1.37], ["C", 14.63, -3.4, -1.41], ["C", 4.39, -0.83, 4.23], ["C", 10.25, -5.9, 7.09], ["C", 2.95, 1.69, 1.43], ["C", 11.72, 1.67, -4.24], ["C", 8.79, -3.37, 4.26], ["C", 8.77, -3.36, 7.11], ["C", 17.53, -3.37, 1.37], ["C", 7.31, -0.83, 1.39], ["C", 7.31, -0.83, 4.28], ["C", 7.3, -0.86, 7.06], ["C", 13.13, -5.93, 4.27], ["C", 5.82, 1.67, -1.44], ["C", 5.83, 1.67, 1.45], ["C", 5.85, 1.68, 4.26], ["C", 14.65, 1.68, -1.44], ["C", 4.4, 4.21, 1.4], ["C", 4.41, 4.21, 4.29], ["C", 19.02, -0.82, 4.29], ["C", 11.67, -3.39, 1.39], ["C", 11.67, -3.39, 4.28], ["C", 11.68, -3.39, 7.1], ["C", 10.22, -0.86, -1.45], ["C", 10.22, -0.86, 1.45], ["C", 10.22, -0.85, 4.25], ["C", 10.23, -0.86, 7.06], ["C", 10.24, -0.84, 9.95], ["C", 8.78, 1.65, -4.21], ["C", 8.77, 1.66, -1.46], ["C", 8.77, 1.66, 1.47], ["C", 8.77, 1.68, 4.26], ["C", 8.77, 1.71, 7.08], ["C", 17.55, 1.72, 1.44], ["C", 7.27, 4.21, -1.44], ["C", 7.27, 4.22, 1.44], ["C", 7.29, 4.21, 4.29], ["C", 7.31, 4.22, 7.1], ["C", 13.15, -0.86, 9.99], ["C", 5.84, 6.75, 4.26], ["C", 14.62, 6.76, -1.42], ["C", 14.64, -3.38, 1.38], ["C", 14.61, -3.39, 4.27], ["C", 13.18, -0.84, -1.42], ["C", 13.17, -0.85, 1.39], ["C", 13.11, -0.84, 4.29], ["C", 13.14, -0.88, 7.07], ["C", 11.72, 1.68, -1.49], ["C", 11.71, 1.69, 1.49], ["C", 11.7, 1.69, 4.26], ["C", 11.69, 1.71, 7.08], ["C", 11.69, 1.71, 9.96], ["C", 20.46, 1.69, 4.26], ["C", 10.26, 4.21, -4.24], ["C", 10.29, 4.22, -1.43], ["C", 10.26, 4.21, 1.41], ["C", 10.22, 4.18, 4.29], ["C", 10.21, 4.22, 7.11], ["C", 10.22, 4.23, 9.94], ["C", 16.14, -0.81, 7.09], ["C", 8.8, 6.8, 1.44], ["C", 8.74, 6.77, 4.27], ["C", 8.74, 6.75, 7.12], ["C", 11.67, -3.39, -4.28], ["C", 7.28, 9.29, 4.24], ["C", 1.44, -0.86, 1.44], ["C", 16.09, -0.87, 1.43], ["C", 16.13, -0.83, 4.23], ["C", 14.66, 1.71, 1.41], ["C", 14.63, 1.74, 4.26], ["C", 14.6, 1.74, 7.08], ["C", 14.6, 1.71, 9.98], ["C", 13.18, 4.24, -1.44], ["C", 13.2, 4.24, 1.42], ["C", 13.2, 4.22, 4.25], ["C", 13.18, 4.22, 7.12], ["C", 13.14, 4.22, 9.91], ["C", 7.29, -5.92, 7.12], ["C", 11.72, 6.77, -1.43], ["C", 11.72, 6.79, 1.4], ["C", 11.73, 6.8, 4.23], ["C", 5.84, -3.38, 1.44], ["C", 5.84, -3.4, 4.26], ["C", 10.25, 9.29, 1.44], ["C", 4.4, -0.83, -1.46], ["C", 4.4, -0.83, 1.47], ["C", 17.55, 1.71, 4.26], ["C", 17.57, 1.7, 7.07], ["C", 16.09, 4.23, 1.42], ["C", 16.09, 4.24, 4.25], ["C", 16.09, 4.25, 7.07], ["C", 10.25, -5.9, 4.26], ["C", 14.62, 6.76, 1.42], ["C", 8.78, -3.38, -1.43], ["C", 8.79, -3.38, 1.39], ["C", 13.16, 9.29, -1.42], ["C", 7.31, -0.85, -4.27], ["C", 7.31, -0.84, -1.42], ["C", 19.0, 4.22, 4.25], ["C", 13.14, -5.92, 1.4], ["C", 11.68, -3.39, -1.4], ["C", 10.23, -0.85, -4.26], ["Ta", 2.92, 0.01, 0.0], ["Ta", 8.77, -5.06, 5.68], ["Ta", 7.31, -2.54, 2.84], ["Ta", 2.93, 5.07, 2.84], ["Ta", 8.77, 0.0, 8.52], ["Ta", 7.29, 2.52, 0.0], ["Ta", 14.61, -5.08, 2.84], ["Ta", 13.16, -2.54, -2.84], ["Ta", 13.15, -2.54, 2.84], ["Ta", 11.7, -0.02, 0.0], ["Ta", 11.69, 0.0, 8.52], ["Ta", 10.24, 2.52, -5.68], ["Ta", 10.25, 2.53, 0.0], ["Ta", 8.79, 5.06, -2.84], ["Ta", 8.78, 5.09, 0.0], ["Ta", 8.76, 5.07, 2.84], ["Ta", 14.63, 0.01, 2.84], ["Ta", 14.62, 0.03, 5.68], ["Ta", 14.62, 0.01, 8.52], ["Ta", 13.18, 2.54, 0.0], ["Ta", 11.72, 5.07, 2.83], ["Ta", 11.7, 5.07, 5.68], ["Ta", 10.23, 7.6, 5.68], ["Ta", 16.09, 2.55, 8.51], ["W", 21.92, 2.53, 5.68], ["W", 5.83, -5.07, 5.68], ["W", 4.38, -2.53, 2.84], ["W", 10.23, -7.59, 5.68], ["W", 2.93, -0.01, 2.84], ["W", 8.77, -5.06, 2.84], ["W", 8.77, -5.07, 8.51], ["W", 7.32, -2.52, 0.0], ["W", 7.31, -2.53, 5.67], ["W", 11.7, 10.13, 0.0], ["W", 5.84, 0.0, -2.84], ["W", 5.86, 0.0, 0.0], ["W", 5.84, 0.0, 2.84], ["W", 5.86, 0.0, 5.68], ["W", 4.38, 2.53, 0.0], ["W", 4.39, 2.52, 2.84], ["W", 11.69, -5.06, 0.0], ["W", 11.69, -5.07, 2.84], ["W", 11.69, -5.07, 5.68], ["W", 10.23, -2.54, -2.84], ["W", 10.23, -2.54, 0.0], ["W", 10.22, -2.53, 2.84], ["W", 10.23, -2.53, 5.68], ["W", 10.23, -2.55, 8.51], ["W", 8.77, -0.02, -5.68], ["W", 8.77, -0.01, -2.84], ["W", 8.76, -0.02, 0.0], ["W", 8.77, 0.0, 2.84], ["W", 8.76, 0.0, 5.68], ["W", 7.3, 2.51, -2.84], ["W", 7.3, 2.52, 2.85], ["W", 7.31, 2.53, 5.68], ["W", 13.13, -2.55, 8.52], ["W", 5.84, 5.07, 2.85], ["W", 5.85, 5.07, 5.68], ["W", 14.62, -5.08, 0.0], ["W", 13.16, -2.54, -0.01], ["W", 13.13, -2.54, 5.68], ["W", 11.7, 0.0, -2.84], ["W", 11.68, 0.0, 2.84], ["W", 11.68, 0.0, 5.68], ["W", 11.7, 0.0, 11.36], ["W", 10.25, 2.51, -2.84], ["W", 10.24, 2.51, 2.85], ["W", 10.23, 2.53, 5.68], ["W", 10.23, 2.55, 8.52], ["W", 8.75, 5.06, 5.68], ["W", 8.76, 5.07, 8.52], ["W", 7.3, 7.61, 2.85], ["W", 7.29, 7.6, 5.68], ["W", 16.08, -2.54, 0.0], ["W", 16.09, -2.53, 2.83], ["W", 14.63, 0.0, 0.0], ["W", 13.17, 2.53, -2.84], ["W", 13.17, 2.54, 2.84], ["W", 13.16, 2.55, 5.68], ["W", 13.15, 2.56, 8.52], ["W", 13.15, 2.53, 11.36], ["W", 11.72, 5.07, -2.84], ["W", 11.72, 5.09, 0.0], ["W", 11.69, 5.06, 8.52], ["W", 10.26, 7.61, 0.0], ["W", 10.25, 7.63, 2.84], ["W", 17.56, 0.01, 2.84], ["W", 17.57, 0.02, 5.68], ["W", 16.09, 2.55, 0.0], ["W", 16.1, 2.55, 2.84], ["W", 16.09, 2.56, 5.67], ["W", 14.63, 5.07, 0.0], ["W", 14.64, 5.08, 2.84], ["W", 14.63, 5.08, 5.67], ["W", 13.16, 7.61, -2.84], ["W", 13.16, 7.61, 0.0], ["W", 13.17, 7.61, 2.83], ["W", 19.01, 2.55, 2.84], ["W", 19.01, 2.54, 5.67], ["W", 17.54, 5.07, 2.84], ["W", 16.07, 7.59, 0.0]]}, "run_times": ["relaxations with the learned potential PET-MAD, and not DFT, 4 runs (204 atoms): 20 to 24 s each on 4 vCPUs (Intel Xeon).", "PBEsol relaxation, in VASP, 4 runs (204 atoms): 679 to 1,283 s each on 32 vCPUs (AMD EPYC, Intel Xeon).", "r²SCAN single point with optical matrix elements, in VASP, 6 runs (204 atoms): 1,204 to 1,988 s each on 32 vCPUs (AMD EPYC, Intel Xeon).", "PBEsol single point with optical matrix elements, in VASP, 6 runs (204 atoms): 882 to 1,366 s each on 32 vCPUs (AMD EPYC).", "LDA single point with optical matrix elements, in VASP, 6 runs (204 atoms): 912 to 1,652 s each on 32 vCPUs (AMD EPYC, Intel Xeon)."]}